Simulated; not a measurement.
{"formula": "ScW2Fe9", "space_group": "R-3m", "property": "plasma frequency and Fermi velocity", "method": {"name": "r²SCAN", "program": "The DFT code and BoltzTraP2 26.3.1", "known_error": "In our tests on 28 metals, its plasma frequencies missed the measured ones by 13% in the median and were mostly too high, most of all in the magnets Fe and FeSn, at 1.7 and 2.6 times the measured."}, "notes": ["BoltzTraP2 interpolated the bands from 396 irreducible k-points. The sums over the Fermi surface are at 300 K, without spin–orbit coupling. The plasma frequency is Drude's, unscreened. All electrons are taken to have one mean free path λ, which isn't calculated. Correlations that make electrons heavier are left out.", "These are the figures of the magnetic order that is given, and can change much with that order.", "The remaining notes are on the crystal's structure and ground state.", "r²SCAN puts the magnetic metals Cr, Fe and Co too low in energy beside many of their compounds, so one that has been made can seem unstable, most of all where that element is among its competing phases.", "r²SCAN can give a metal moments that are too large, or that the real one lacks, and can choose the wrong order."], "structure": {"cell": {"a": 4.81, "c": 23.628}, "sites": [["Sc", "3a", 0, 0, 0], ["W", "6c", 0, 0, 0.1475], ["Fe", "3b", 0, 0, 0.5], ["Fe", "6c", 0, 0, 0.3332], ["Fe", "18h", 0.1654, 0.8346, 0.2479]], "relaxed_in": "r²SCAN", "starting_structure": "a calculated one from the Alexandria database"}, "values": {"plasma_frequency_eV": 2.89, "rms_fermi_velocity_1e5_m_per_s": 2.83, "resistivity_times_mean_free_path_1e-16_ohm_m2": 17.9, "lowest_plasma_frequency_eV": 2.87, "highest_plasma_frequency_eV": 2.93, "resistivity_times_mean_free_path_along_best_axis_1e-16_ohm_m2": 17.6, "resistivity_times_mean_free_path_along_worst_axis_1e-16_ohm_m2": 18.6, "spin_polarisation_of_current_percent": 30}, "ground_state": {"method": "r²SCAN", "program": "dft", "energy_above_hull_meV_per_atom": 130, "magnetic_order": "ferromagnetic"}, "notes_on_the_results": {"notes": ["The plasma frequency is 2.87 eV in the ab plane and 2.93 along c, with a root mean square of 2.89.", "The resistivity times λ is 17.6 × 10⁻¹⁶ Ω m² in the ab plane and 18.6 along c, with a harmonic mean of 17.9.", "The mean plasma frequency is 2.33 eV for the majority spin and 1.71 eV for the minority spin, which add in squares. In these sums the two spins have 0.33 and 0.19 states per eV and atom, with root-mean-square velocities of 2.87 and 2.77 × 10⁵ m/s. With one relaxation time, the current's spin polarisation is 30%, in favour of the majority spin."]}, "run_times": {"this_property": ["r²SCAN single point with band energies, 6 runs (12 atoms, 500 k-points, spin-polarised): from 20 s (bands at 58 k-points) to 86 s (bands at 320 k-points) on 16 vCPUs (Intel Xeon), summing to 4.0 min.", "BoltzTraP2, band interpolation and Boltzmann transport, 3 runs (12 atoms, 18 bands): from 7 s (58 irreducible k-points) to 9 s (396 irreducible k-points) on 4 vCPUs (AMD EPYC), summing to 23 s.", "Together these used 65 vCPU-minutes."]}}